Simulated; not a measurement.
{"material": "amorphous Al₀.₇Ga₀.₃O₁.₂₉N₀.₁₄ on 4H-SiC", "family": "amorphous insulators on GaN and silicon carbide", "design": {"channel": "4H-SiC", "host": "Al", "guest": "Ga", "share": 0.3, "nitrogen": 0.1}, "what": "one periodic stack of amorphous Al₀.₇Ga₀.₃O₁.₂₉N₀.₁₄ and 4H-SiC(0001), with two interfaces", "formula": "Al35Ga15C120H24N8O75Si120", "method": "Quenched from the melt with the learned potential PET-MAD, and partly relaxed in r²SCAN with the channel's inner planes held. The barriers use this stack's line-up, HSE06 edges for the channel, and dielectric-dependent PBE0 edges for the vibrating glass. The channel is two mirrored halves, whose backs are capped with hydrogen and face each other across a gap.", "check_against_measurements": {"summary": "Barriers for holes were compared with 18 photoemission values from three groups, mostly of simple oxides on GaN. A change of insulator within one group's values was 0.63 eV off, against 1.03 eV for predicting no change, but among the metal oxides alone it was hardly better than predicting no change. Barriers for electrons failed the same check (1.6 eV off, no better than no change), and oxynitrides, the interface's own dipole and the other properties are unchecked.", "properties": {"barrier for holes": {"bar": "missed, with an error in a change of 0.63 eV, where 0.5 was allowed and predicting no change gives 1.03", "least_change_taken_as_resolved": "0.65 eV"}}, "failed": {"barrier for electrons": "an error in a change of 1.63 eV, against a bar of 0.50 and 1.60 for predicting no change"}}, "known_limit": "Against 12 measured cases on GaN and SiC, ten of this method's conduction edges were within about 0.8 eV, as often high as low. MgO's was about 3 eV too low, and that of an oxide of Al and Ti 1.5 eV too high. So a change in the barrier for electrons between insulators was no better than predicting none.", "caveats": ["By our own rule, a cell is partly crystallised if its cations' strongest Bragg peak is over half a perfect crystal's. Glassy ones have 0.15 to 0.4 of it, and some lie between.", "The hybrid's gaps of these glasses can miss those of real films by about 2 eV either way. Silica's is 9.9 eV against a measured 8.9 (Afanas'ev and Stesmans, 2000), and MgO's barriers on GaN are 2.3 eV for holes and 0.1 for electrons, against a measured 1.2 and 2.8 (Supardan and colleagues, 2019)."], "against_photoemission": "This very pair wasn't compared. In the check's Al₂O₃ on 4H-SiC, the insulator's conduction edge over the channel's valence edge is 0.82 eV below one group's measured value, and the barrier for holes is 0.71 eV above one group's measured value. Nitrogen moves the valence edge, and this design may miss by another amount.", "quench_ps": 13.8, "partly_crystallised": false, "strongest_bragg_peak_of_the_cations": 0.248, "barriers_ev": {"electrons": 0.385, "holes": 1.986}, "r2scan_gap_at_one_k_point_ev": 2.558, "largest_force_left_ev_angstrom": 0.118, "structure_from_learned_potential": {"lattice_angstrom": [[9.228, 5.328, 0.0], [-9.228, 5.328, 0.0], [0.0, 0.0, 45.377]], "sites_fractional": [["Si", 0.0051, 0.5087, 0.6037], ["Si", 0.1739, 0.8454, 0.6035], ["Si", 0.9974, 0.0024, 0.6038], ["Si", 0.1697, 0.3446, 0.6039], ["Si", 0.3372, 0.6807, 0.6052], ["Si", 0.3329, 0.1758, 0.6043], ["Si", 0.4972, 0.5072, 0.6041], ["Si", 0.6657, 0.8462, 0.6053], ["Si", 0.5018, 0.011, 0.6027], ["Si", 0.6652, 0.3409, 0.603], ["Si", 0.8285, 0.6713, 0.6023], ["Si", 0.8357, 0.1771, 0.6047], ["C", 0.1697, 0.6763, 0.5903], ["C", 0.3362, 0.0108, 0.5894], ["C", 0.1644, 0.1728, 0.591], ["C", 0.334, 0.5105, 0.5903], ["C", 0.5013, 0.8434, 0.5901], ["C", 0.4995, 0.342, 0.5897], ["C", 0.6624, 0.6755, 0.5903], ["C", 0.8337, 0.0072, 0.5906], ["C", 0.6689, 0.1751, 0.5899], ["C", 0.835, 0.5057, 0.5903], ["C", 0.0019, 0.8385, 0.5903], ["C", 0.0022, 0.3409, 0.5901], ["Si", 0.1674, 0.6682, 0.5486], ["Si", 0.3339, 0.0018, 0.5481], ["Si", 0.1661, 0.1677, 0.5488], ["Si", 0.3335, 0.502, 0.5486], ["Si", 0.5001, 0.8345, 0.5485], ["Si", 0.4997, 0.3348, 0.5484], ["Si", 0.6652, 0.6683, 0.5486], ["Si", 0.8332, 0.001, 0.5488], ["Si", 0.6671, 0.1679, 0.5483], ["Si", 0.8337, 0.5006, 0.5484], ["Si", 0.0006, 0.8342, 0.5484], ["Si", 0.0004, 0.3343, 0.5485], ["C", 0.1667, 0.5, 0.5347], ["C", 0.3333, 0.8333, 0.5347], ["C", 0.1667, 1.0, 0.5347], ["C", 0.3333, 0.3333, 0.5347], ["C", 0.5, 0.6667, 0.5347], ["C", 0.5, 0.1667, 0.5347], ["C", 0.6667, 0.5, 0.5347], ["C", 0.8333, 0.8333, 0.5347], ["C", 0.6667, 1.0, 0.5347], ["C", 0.8333, 0.3333, 0.5347], ["C", 0.0, 0.6667, 0.5347], ["C", 0.0, 0.1667, 0.5347], ["Si", 0.1667, 0.5, 0.4929], ["Si", 0.3333, 0.8333, 0.4929], ["Si", 0.1667, 1.0, 0.4929], ["Si", 0.3333, 0.3333, 0.4929], ["Si", 0.5, 0.6667, 0.4929], ["Si", 0.5, 0.1667, 0.4929], ["Si", 0.6667, 0.5, 0.4929], ["Si", 0.8333, 0.8333, 0.4929], ["Si", 0.6667, 1.0, 0.4929], ["Si", 0.8333, 0.3333, 0.4929], ["Si", 0.0, 0.6667, 0.4929], ["Si", 0.0, 0.1667, 0.4929], ["C", 0.1667, 0.6667, 0.479], ["C", 0.3333, 0.0, 0.479], ["C", 0.1667, 0.1667, 0.479], ["C", 0.3333, 0.5, 0.479], ["C", 0.5, 0.8333, 0.479], ["C", 0.5, 0.3333, 0.479], ["C", 0.6667, 0.6667, 0.479], ["C", 0.8333, 0.0, 0.479], ["C", 0.6667, 0.1667, 0.479], ["C", 0.8333, 0.5, 0.479], ["C", 0.0, 0.8333, 0.479], ["C", 0.0, 0.3333, 0.479], ["Si", 0.1667, 0.6667, 0.4374], ["Si", 0.3333, 0.0, 0.4374], ["Si", 0.1667, 0.1667, 0.4374], ["Si", 0.3333, 0.5, 0.4374], ["Si", 0.5, 0.8333, 0.4374], ["Si", 0.5, 0.3333, 0.4374], ["Si", 0.6667, 0.6667, 0.4374], ["Si", 0.8333, 0.0, 0.4374], ["Si", 0.6667, 0.1667, 0.4374], ["Si", 0.8333, 0.5, 0.4374], ["Si", 0.0, 0.8333, 0.4374], ["Si", 0.0, 0.3333, 0.4374], ["C", 1.0, 0.5, 0.4237], ["C", 0.1667, 0.8333, 0.4237], ["C", 0.0, 0.0, 0.4237], ["C", 0.1667, 0.3333, 0.4237], ["C", 0.3333, 0.6667, 0.4237], ["C", 0.3333, 0.1667, 0.4237], ["C", 0.5, 0.5, 0.4237], ["C", 0.6667, 0.8333, 0.4237], ["C", 0.5, 1.0, 0.4237], ["C", 0.6667, 0.3333, 0.4237], ["C", 0.8333, 0.6667, 0.4237], ["C", 0.8333, 0.1667, 0.4237], ["Si", 1.0, 0.5, 0.382], ["Si", 0.1667, 0.8333, 0.382], ["Si", 0.0, 0.0, 0.382], ["Si", 0.1667, 0.3333, 0.382], ["Si", 0.3333, 0.6667, 0.382], ["Si", 0.3333, 0.1667, 0.382], ["Si", 0.5, 0.5, 0.382], ["Si", 0.6667, 0.8333, 0.382], ["Si", 0.5, 1.0, 0.382], ["Si", 0.6667, 0.3333, 0.382], ["Si", 0.8333, 0.6667, 0.382], ["Si", 0.8333, 0.1667, 0.382], ["C", 0.1667, 0.6667, 0.3681], ["C", 0.3333, 0.0, 0.3681], ["C", 0.1667, 0.1667, 0.3681], ["C", 0.3333, 0.5, 0.3681], ["C", 0.5, 0.8333, 0.3681], ["C", 0.5, 0.3333, 0.3681], ["C", 0.6667, 0.6667, 0.3681], ["C", 0.8333, 0.0, 0.3681], ["C", 0.6667, 0.1667, 0.3681], ["C", 0.8333, 0.5, 0.3681], ["C", 0.0, 0.8333, 0.3681], ["C", 0.0, 0.3333, 0.3681], ["H", 0.1667, 0.6667, 0.3445], ["H", 0.3333, 0.0, 0.3445], ["H", 0.1667, 0.1667, 0.3445], ["H", 0.3333, 0.5, 0.3445], ["H", 0.5, 0.8333, 0.3445], ["H", 0.5, 0.3333, 0.3445], ["H", 0.6667, 0.6667, 0.3445], ["H", 0.8333, 0.0, 0.3445], ["H", 0.6667, 0.1667, 0.3445], ["H", 0.8333, 0.5, 0.3445], ["H", 0.0, 0.8333, 0.3445], ["H", 0.0, 0.3333, 0.3445], ["Si", 0.998, 0.4988, 0.0012], ["Si", 0.1678, 0.8335, 1.0], ["Si", 0.0027, 0.0006, 0.999], ["Si", 0.1682, 0.3385, 0.0003], ["Si", 0.3378, 0.669, 0.0019], ["Si", 0.3325, 0.1705, 0.9989], ["Si", 0.4972, 0.4978, 0.9987], ["Si", 0.6747, 0.8314, 0.9976], ["Si", 0.5005, 0.9987, 0.0002], ["Si", 0.6661, 0.3312, 0.9994], ["Si", 0.829, 0.6593, 0.9991], ["Si", 0.8348, 0.1656, 0.0003], ["C", 0.1675, 0.6677, 0.0142], ["C", 0.334, 0.0017, 0.0129], ["C", 0.1669, 0.1694, 0.0135], ["C", 0.3346, 0.501, 0.0145], ["C", 0.5069, 0.8359, 0.0133], ["C", 0.5015, 0.3333, 0.0131], ["C", 0.6654, 0.6631, 0.0131], ["C", 0.836, 0.9994, 0.0132], ["C", 0.6659, 0.1659, 0.0135], ["C", 0.8306, 0.4965, 0.0139], ["C", 0.9983, 0.8298, 0.0126], ["C", 0.0007, 0.3331, 0.0141], ["Si", 0.1666, 0.6671, 0.0557], ["Si", 0.3335, 0.0006, 0.0552], ["Si", 0.1665, 0.1673, 0.0552], ["Si", 0.3337, 0.5, 0.0557], ["Si", 0.5021, 0.8341, 0.0553], ["Si", 0.5005, 0.3335, 0.0551], ["Si", 0.6662, 0.666, 0.0549], ["Si", 0.8338, 0.9996, 0.055], ["Si", 0.6661, 0.1666, 0.0554], ["Si", 0.8322, 0.4993, 0.0556], ["Si", 0.9994, 0.8324, 0.055], ["Si", 0.0004, 0.333, 0.0557], ["C", 0.1667, 0.5, 0.0692], ["C", 0.3333, 0.8333, 0.0692], ["C", 0.1667, 1.0, 0.0692], ["C", 0.3333, 0.3333, 0.0692], ["C", 0.5, 0.6667, 0.0692], ["C", 0.5, 0.1667, 0.0692], ["C", 0.6667, 0.5, 0.0692], ["C", 0.8333, 0.8333, 0.0692], ["C", 0.6667, 1.0, 0.0692], ["C", 0.8333, 0.3333, 0.0692], ["C", 0.0, 0.6667, 0.0692], ["C", 0.0, 0.1667, 0.0692], ["Si", 0.1667, 0.5, 0.111], ["Si", 0.3333, 0.8333, 0.111], ["Si", 0.1667, 1.0, 0.111], ["Si", 0.3333, 0.3333, 0.111], ["Si", 0.5, 0.6667, 0.111], ["Si", 0.5, 0.1667, 0.111], ["Si", 0.6667, 0.5, 0.111], ["Si", 0.8333, 0.8333, 0.111], ["Si", 0.6667, 1.0, 0.111], ["Si", 0.8333, 0.3333, 0.111], ["Si", 0.0, 0.6667, 0.111], ["Si", 0.0, 0.1667, 0.111], ["C", 0.1667, 0.6667, 0.1249], ["C", 0.3333, 0.0, 0.1249], ["C", 0.1667, 0.1667, 0.1249], ["C", 0.3333, 0.5, 0.1249], ["C", 0.5, 0.8333, 0.1249], ["C", 0.5, 0.3333, 0.1249], ["C", 0.6667, 0.6667, 0.1249], ["C", 0.8333, 0.0, 0.1249], ["C", 0.6667, 0.1667, 0.1249], ["C", 0.8333, 0.5, 0.1249], ["C", 0.0, 0.8333, 0.1249], ["C", 0.0, 0.3333, 0.1249], ["Si", 0.1667, 0.6667, 0.1665], ["Si", 0.3333, 0.0, 0.1665], ["Si", 0.1667, 0.1667, 0.1665], ["Si", 0.3333, 0.5, 0.1665], ["Si", 0.5, 0.8333, 0.1665], ["Si", 0.5, 0.3333, 0.1665], ["Si", 0.6667, 0.6667, 0.1665], ["Si", 0.8333, 0.0, 0.1665], ["Si", 0.6667, 0.1667, 0.1665], ["Si", 0.8333, 0.5, 0.1665], ["Si", 0.0, 0.8333, 0.1665], ["Si", 0.0, 0.3333, 0.1665], ["C", 1.0, 0.5, 0.1802], ["C", 0.1667, 0.8333, 0.1802], ["C", 0.0, 0.0, 0.1802], ["C", 0.1667, 0.3333, 0.1802], ["C", 0.3333, 0.6667, 0.1802], ["C", 0.3333, 0.1667, 0.1802], ["C", 0.5, 0.5, 0.1802], ["C", 0.6667, 0.8333, 0.1802], ["C", 0.5, 1.0, 0.1802], ["C", 0.6667, 0.3333, 0.1802], ["C", 0.8333, 0.6667, 0.1802], ["C", 0.8333, 0.1667, 0.1802], ["Si", 1.0, 0.5, 0.2219], ["Si", 0.1667, 0.8333, 0.2219], ["Si", 0.0, 0.0, 0.2219], ["Si", 0.1667, 0.3333, 0.2219], ["Si", 0.3333, 0.6667, 0.2219], ["Si", 0.3333, 0.1667, 0.2219], ["Si", 0.5, 0.5, 0.2219], ["Si", 0.6667, 0.8333, 0.2219], ["Si", 0.5, 1.0, 0.2219], ["Si", 0.6667, 0.3333, 0.2219], ["Si", 0.8333, 0.6667, 0.2219], ["Si", 0.8333, 0.1667, 0.2219], ["C", 0.1667, 0.6667, 0.2358], ["C", 0.3333, 0.0, 0.2358], ["C", 0.1667, 0.1667, 0.2358], ["C", 0.3333, 0.5, 0.2358], ["C", 0.5, 0.8333, 0.2358], ["C", 0.5, 0.3333, 0.2358], ["C", 0.6667, 0.6667, 0.2358], ["C", 0.8333, 0.0, 0.2358], ["C", 0.6667, 0.1667, 0.2358], ["C", 0.8333, 0.5, 0.2358], ["C", 0.0, 0.8333, 0.2358], ["C", 0.0, 0.3333, 0.2358], ["H", 0.1667, 0.6667, 0.2594], ["H", 0.3333, 0.0, 0.2594], ["H", 0.1667, 0.1667, 0.2594], ["H", 0.3333, 0.5, 0.2594], ["H", 0.5, 0.8333, 0.2594], ["H", 0.5, 0.3333, 0.2594], ["H", 0.6667, 0.6667, 0.2594], ["H", 0.8333, 0.0, 0.2594], ["H", 0.6667, 0.1667, 0.2594], ["H", 0.8333, 0.5, 0.2594], ["H", 0.0, 0.8333, 0.2594], ["H", 0.0, 0.3333, 0.2594], ["Ga", 0.6072, 0.9337, 0.895], ["O", 0.057, 0.4462, 0.8096], ["O", 0.8363, 0.6271, 0.859], ["O", 0.4113, 0.8784, 0.9078], ["Al", 0.0505, 0.6157, 0.7475], ["O", 0.1682, 0.763, 0.7245], ["Al", 0.6358, 0.1082, 0.8319], ["O", 0.4942, 0.8922, 0.7459], ["O", 0.5753, 0.9409, 0.8543], ["O", 0.1863, 0.8114, 0.8783], ["Al", 0.0473, 0.1083, 0.8506], ["Ga", 0.1899, 0.1854, 0.6687], ["Ga", 0.0853, 0.8659, 0.7098], ["O", 0.8573, 0.3721, 0.6835], ["Ga", 0.7159, 0.4322, 0.8687], ["O", 0.8133, 0.6349, 0.9628], ["O", 0.4767, 0.4925, 0.6409], ["O", 0.9403, 0.8073, 0.9181], ["Ga", 0.8064, 0.7676, 0.8381], ["Al", 0.471, 0.4204, 0.7723], ["O", 0.9915, 0.4932, 0.9658], ["O", 0.2437, 0.2146, 0.8486], ["O", 0.1827, 0.3643, 0.6408], ["O", 0.3768, 0.0762, 0.7402], ["O", 0.185, 0.8467, 0.9627], ["Al", 0.3511, 0.0266, 0.6629], ["Ga", 0.8691, 0.2832, 0.8902], ["O", 0.7037, 0.1209, 0.9102], ["Al", 0.2512, 0.6871, 0.8893], ["O", 0.2265, 0.0245, 0.9144], ["Al", 0.8073, 0.6876, 0.7697], ["O", 0.015, 0.9958, 0.9636], ["Al", 0.01, 0.3522, 0.6658], ["O", 0.7938, 0.9953, 0.7494], ["O", 0.983, 0.7067, 0.771], ["Al", 0.7458, 0.4865, 0.9363], ["O", 0.0114, 0.9337, 0.7363], ["O", 0.6638, 0.8762, 0.6419], ["O", 0.1967, 0.0293, 0.797], ["O", 0.5992, 0.8579, 0.7981], ["O", 0.324, 0.1858, 0.9634], ["Al", 0.5153, 0.7718, 0.832], ["O", 0.189, 0.652, 0.9251], ["O", 0.3781, 0.8947, 0.6881], ["O", 0.7951, 0.4135, 0.9051], ["O", 0.2815, 0.8698, 0.7744], ["O", 0.0197, 0.1861, 0.6807], ["Al", 0.507, 0.8723, 0.6636], ["O", 0.4975, 0.0437, 0.8041], ["Al", 0.841, 0.0365, 0.6656], ["Al", 0.325, 0.8112, 0.9452], ["Al", 0.5122, 0.3571, 0.662], ["N", 0.9919, 0.7139, 0.6808], ["O", 0.6951, 0.8229, 0.9624], ["Al", 0.5669, 0.5541, 0.7157], ["O", 0.3136, 0.3993, 0.7941], ["O", 0.0282, 0.5122, 0.6398], ["Al", 0.3403, 0.5325, 0.6618], ["N", 0.9946, 0.2447, 0.863], ["Al", 0.1196, 0.8407, 0.7945], ["O", 0.7374, 0.2781, 0.8523], ["O", 0.129, 0.5479, 0.8658], ["Al", 0.967, 0.2673, 0.8227], ["O", 0.177, 0.5053, 0.6853], ["Al", 0.8407, 0.5275, 0.6928], ["Al", 0.3758, 0.2597, 0.8768], ["Ga", 0.696, 0.214, 0.6656], ["O", 0.0414, 0.3668, 0.9143], ["O", 0.6102, 0.6925, 0.8466], ["Al", 0.1194, 0.4842, 0.944], ["N", 0.3344, 0.1781, 0.6418], ["Ga", 0.2403, 0.5206, 0.7883], ["O", 0.3379, 0.6781, 0.9663], ["Al", 0.9056, 0.8058, 0.6614], ["Al", 0.6712, 0.1517, 0.9475], ["Al", 0.3234, 0.3323, 0.9453], ["Ga", 0.1723, 0.3984, 0.8831], ["Al", 0.0952, 0.9285, 0.9398], ["O", 0.6578, 0.7993, 0.9037], ["N", 0.1733, 0.5431, 0.7519], ["O", 0.7008, 0.2139, 0.7498], ["O", 0.4241, 0.2553, 0.7904], ["Ga", 0.7007, 0.3795, 0.7515], ["O", 0.2012, 0.8615, 0.6398], ["O", 0.5373, 0.4251, 0.8688], ["O", 0.5165, 0.1941, 0.6837], ["O", 0.7294, 0.7026, 0.735], ["Ga", 0.6679, 0.0507, 0.7321], ["O", 0.0841, 0.7358, 0.8247], ["Al", 0.8404, 0.8895, 0.726], ["O", 0.2276, 0.0413, 0.6909], ["O", 0.8349, 0.8859, 0.6868], ["Ga", 0.2988, 0.5523, 0.7234], ["O", 0.6742, 0.5063, 0.7788], ["O", 0.3008, 0.3234, 0.9061], ["O", 0.7924, 0.1245, 0.8109], ["O", 0.0488, 0.1623, 0.811], ["O", 0.4563, 0.6195, 0.694], ["O", 0.501, 0.9976, 0.9623], ["O", 0.3614, 0.3255, 0.6904], ["O", 0.6613, 0.5737, 0.9171], ["Ga", 0.001, 0.7958, 0.8782], ["Ga", 0.1599, 0.6851, 0.6631], ["Al", 0.7559, 0.7559, 0.9328], ["O", 0.8066, 0.6698, 0.6371], ["Al", 0.4058, 0.2068, 0.7132], ["N", 0.9602, 0.9198, 0.8566], ["O", 0.5012, 0.0159, 0.64], ["O", 0.4381, 0.1363, 0.8734], ["O", 0.8214, 0.1657, 0.9648], ["O", 0.182, 0.3638, 0.963], ["Al", 0.3465, 0.8991, 0.7305], ["Al", 0.3733, 0.0757, 0.7817], ["Al", 0.7839, 0.9724, 0.7896], ["O", 0.6506, 0.3376, 0.6391], ["O", 0.4409, 0.5299, 0.7455], ["O", 0.869, 0.5166, 0.7317], ["O", 0.5293, 0.3637, 0.7353], ["O", 0.6773, 0.0293, 0.6892], ["N", 0.3488, 0.6973, 0.6437], ["N", 0.8407, 0.1886, 0.6425], ["Al", 0.2437, 0.2138, 0.8078], ["O", 0.979, 0.9803, 0.6406], ["O", 0.671, 0.3209, 0.9608], ["Ga", 0.5506, 0.601, 0.8858], ["O", 0.6597, 0.5017, 0.6875], ["Al", 0.1434, 0.6164, 0.8302], ["N", 0.3346, 0.6933, 0.8138], ["Al", 0.3248, 0.9799, 0.8915], ["Al", 0.4375, 0.8607, 0.787], ["O", 0.8242, 0.8224, 0.7961], ["O", 0.4756, 0.4782, 0.9631], ["O", 0.3633, 0.5895, 0.8853]]}, "structure_after_r2scan": {"lattice_angstrom": [[9.228, 5.328, 0.0], [-9.228, 5.328, 0.0], [0.0, 0.0, 45.377]], "sites_fractional": [["Si", 0.0035, 0.5019, 0.604], ["Si", 0.1718, 0.8378, 0.6036], ["Si", 0.9954, 0.9952, 0.604], ["Si", 0.168, 0.3376, 0.604], ["Si", 0.3359, 0.6728, 0.6054], ["Si", 0.3309, 0.1678, 0.6048], ["Si", 0.4959, 0.4991, 0.6046], ["Si", 0.6648, 0.839, 0.6052], ["Si", 0.5003, 0.0035, 0.6028], ["Si", 0.6639, 0.3337, 0.6033], ["Si", 0.8271, 0.6646, 0.6026], ["Si", 0.8345, 0.1697, 0.605], ["C", 0.1683, 0.6698, 0.5905], ["C", 0.3346, 0.0041, 0.5896], ["C", 0.1631, 0.1665, 0.5913], ["C", 0.3332, 0.5038, 0.5905], ["C", 0.5, 0.8367, 0.5902], ["C", 0.4982, 0.335, 0.5901], ["C", 0.6612, 0.6688, 0.5906], ["C", 0.8327, 0.0013, 0.5906], ["C", 0.6676, 0.1687, 0.5902], ["C", 0.8335, 0.4996, 0.5906], ["C", 0.0005, 0.8323, 0.5904], ["C", 0.0007, 0.3347, 0.5902], ["Si", 0.1672, 0.6671, 0.5487], ["Si", 0.3337, 0.0009, 0.5483], ["Si", 0.1657, 0.1665, 0.5489], ["Si", 0.3334, 0.501, 0.5487], ["Si", 0.4999, 0.8334, 0.5485], ["Si", 0.4995, 0.3336, 0.5486], ["Si", 0.6648, 0.6671, 0.5488], ["Si", 0.833, 0.0001, 0.5488], ["Si", 0.667, 0.1669, 0.5485], ["Si", 0.8335, 0.4996, 0.5486], ["Si", 0.0004, 0.8332, 0.5485], ["Si", 0.0, 0.3332, 0.5486], ["C", 0.1667, 0.5, 0.5347], ["C", 0.3333, 0.8333, 0.5347], ["C", 0.1667, 1.0, 0.5347], ["C", 0.3333, 0.3333, 0.5347], ["C", 0.5, 0.6667, 0.5347], ["C", 0.5, 0.1667, 0.5347], ["C", 0.6667, 0.5, 0.5347], ["C", 0.8333, 0.8333, 0.5347], ["C", 0.6667, 1.0, 0.5347], ["C", 0.8333, 0.3333, 0.5347], ["C", 0.0, 0.6667, 0.5347], ["C", 0.0, 0.1667, 0.5347], ["Si", 0.1667, 0.5, 0.4929], ["Si", 0.3333, 0.8333, 0.4929], ["Si", 0.1667, 1.0, 0.4929], ["Si", 0.3333, 0.3333, 0.4929], ["Si", 0.5, 0.6667, 0.4929], ["Si", 0.5, 0.1667, 0.4929], ["Si", 0.6667, 0.5, 0.4929], ["Si", 0.8333, 0.8333, 0.4929], ["Si", 0.6667, 1.0, 0.4929], ["Si", 0.8333, 0.3333, 0.4929], ["Si", 0.0, 0.6667, 0.4929], ["Si", 0.0, 0.1667, 0.4929], ["C", 0.1667, 0.6667, 0.479], ["C", 0.3333, 0.0, 0.479], ["C", 0.1667, 0.1667, 0.479], ["C", 0.3333, 0.5, 0.479], ["C", 0.5, 0.8333, 0.479], ["C", 0.5, 0.3333, 0.479], ["C", 0.6667, 0.6667, 0.479], ["C", 0.8333, 0.0, 0.479], ["C", 0.6667, 0.1667, 0.479], ["C", 0.8333, 0.5, 0.479], ["C", 0.0, 0.8333, 0.479], ["C", 0.0, 0.3333, 0.479], ["Si", 0.1667, 0.6667, 0.4374], ["Si", 0.3333, 0.0, 0.4374], ["Si", 0.1667, 0.1667, 0.4374], ["Si", 0.3333, 0.5, 0.4374], ["Si", 0.5, 0.8333, 0.4374], ["Si", 0.5, 0.3333, 0.4374], ["Si", 0.6667, 0.6667, 0.4374], ["Si", 0.8333, 0.0, 0.4374], ["Si", 0.6667, 0.1667, 0.4374], ["Si", 0.8333, 0.5, 0.4374], ["Si", 0.0, 0.8333, 0.4374], ["Si", 0.0, 0.3333, 0.4374], ["C", 1.0, 0.5, 0.4237], ["C", 0.1667, 0.8333, 0.4237], ["C", 0.0, 0.0, 0.4237], ["C", 0.1667, 0.3333, 0.4237], ["C", 0.3333, 0.6667, 0.4237], ["C", 0.3333, 0.1667, 0.4237], ["C", 0.5, 0.5, 0.4237], ["C", 0.6667, 0.8333, 0.4237], ["C", 0.5, 1.0, 0.4237], ["C", 0.6667, 0.3333, 0.4237], ["C", 0.8333, 0.6667, 0.4237], ["C", 0.8333, 0.1667, 0.4237], ["Si", 1.0, 0.5, 0.382], ["Si", 0.1667, 0.8333, 0.382], ["Si", 0.0, 0.0, 0.382], ["Si", 0.1667, 0.3333, 0.382], ["Si", 0.3333, 0.6667, 0.382], ["Si", 0.3333, 0.1667, 0.382], ["Si", 0.5, 0.5, 0.382], ["Si", 0.6667, 0.8333, 0.382], ["Si", 0.5, 1.0, 0.382], ["Si", 0.6667, 0.3333, 0.382], ["Si", 0.8333, 0.6667, 0.382], ["Si", 0.8333, 0.1667, 0.382], ["C", 0.1667, 0.6667, 0.3681], ["C", 0.3333, 0.0, 0.3681], ["C", 0.1667, 0.1667, 0.3681], ["C", 0.3333, 0.5, 0.3681], ["C", 0.5, 0.8333, 0.3681], ["C", 0.5, 0.3333, 0.3681], ["C", 0.6667, 0.6667, 0.3681], ["C", 0.8333, 0.0, 0.3681], ["C", 0.6667, 0.1667, 0.3681], ["C", 0.8333, 0.5, 0.3681], ["C", 0.0, 0.8333, 0.3681], ["C", 0.0, 0.3333, 0.3681], ["H", 0.1667, 0.6667, 0.3445], ["H", 0.3333, 0.0, 0.3445], ["H", 0.1667, 0.1667, 0.3445], ["H", 0.3333, 0.5, 0.3445], ["H", 0.5, 0.8333, 0.3445], ["H", 0.5, 0.3333, 0.3445], ["H", 0.6667, 0.6667, 0.3445], ["H", 0.8333, 0.0, 0.3445], ["H", 0.6667, 0.1667, 0.3445], ["H", 0.8333, 0.5, 0.3445], ["H", 0.0, 0.8333, 0.3445], ["H", 0.0, 0.3333, 0.3445], ["Si", 0.9973, 0.4971, 0.0009], ["Si", 0.1681, 0.8309, 0.9993], ["Si", 0.002, 0.9974, 0.9985], ["Si", 0.1657, 0.3356, 0.0008], ["Si", 0.3404, 0.6688, 0.0024], ["Si", 0.3316, 0.168, 0.9986], ["Si", 0.4951, 0.4949, 0.9989], ["Si", 0.6736, 0.8287, 0.9978], ["Si", 0.5015, 0.9973, 0.0002], ["Si", 0.6649, 0.3274, 0.0001], ["Si", 0.8273, 0.6561, 0.9995], ["Si", 0.8333, 0.1639, 0.0003], ["C", 0.1674, 0.6657, 0.0137], ["C", 0.3329, 0.9996, 0.0124], ["C", 0.1657, 0.1668, 0.0132], ["C", 0.333, 0.4984, 0.0146], ["C", 0.5081, 0.8354, 0.0142], ["C", 0.5001, 0.3306, 0.0131], ["C", 0.6639, 0.6603, 0.0133], ["C", 0.8363, 0.998, 0.0128], ["C", 0.6659, 0.164, 0.0142], ["C", 0.8306, 0.4945, 0.014], ["C", 0.9983, 0.8273, 0.0122], ["C", 0.9992, 0.3316, 0.0141], ["Si", 0.1665, 0.6668, 0.0554], ["Si", 0.3332, 0.0002, 0.0549], ["Si", 0.1662, 0.1668, 0.0551], ["Si", 0.3335, 0.4996, 0.0558], ["Si", 0.5027, 0.8343, 0.0554], ["Si", 0.5001, 0.3329, 0.055], ["Si", 0.6656, 0.6653, 0.0549], ["Si", 0.8338, 0.9994, 0.0548], ["Si", 0.6662, 0.166, 0.0556], ["Si", 0.8322, 0.4988, 0.0555], ["Si", 0.9995, 0.8319, 0.0547], ["Si", 0.0, 0.3328, 0.0556], ["C", 0.1667, 0.5, 0.0692], ["C", 0.3333, 0.8333, 0.0692], ["C", 0.1667, 1.0, 0.0692], ["C", 0.3333, 0.3333, 0.0692], ["C", 0.5, 0.6667, 0.0692], ["C", 0.5, 0.1667, 0.0692], ["C", 0.6667, 0.5, 0.0692], ["C", 0.8333, 0.8333, 0.0692], ["C", 0.6667, 1.0, 0.0692], ["C", 0.8333, 0.3333, 0.0692], ["C", 0.0, 0.6667, 0.0692], ["C", 0.0, 0.1667, 0.0692], ["Si", 0.1667, 0.5, 0.111], ["Si", 0.3333, 0.8333, 0.111], ["Si", 0.1667, 1.0, 0.111], ["Si", 0.3333, 0.3333, 0.111], ["Si", 0.5, 0.6667, 0.111], ["Si", 0.5, 0.1667, 0.111], ["Si", 0.6667, 0.5, 0.111], ["Si", 0.8333, 0.8333, 0.111], ["Si", 0.6667, 1.0, 0.111], ["Si", 0.8333, 0.3333, 0.111], ["Si", 0.0, 0.6667, 0.111], ["Si", 0.0, 0.1667, 0.111], ["C", 0.1667, 0.6667, 0.1249], ["C", 0.3333, 0.0, 0.1249], ["C", 0.1667, 0.1667, 0.1249], ["C", 0.3333, 0.5, 0.1249], ["C", 0.5, 0.8333, 0.1249], ["C", 0.5, 0.3333, 0.1249], ["C", 0.6667, 0.6667, 0.1249], ["C", 0.8333, 0.0, 0.1249], ["C", 0.6667, 0.1667, 0.1249], ["C", 0.8333, 0.5, 0.1249], ["C", 0.0, 0.8333, 0.1249], ["C", 0.0, 0.3333, 0.1249], ["Si", 0.1667, 0.6667, 0.1665], ["Si", 0.3333, 0.0, 0.1665], ["Si", 0.1667, 0.1667, 0.1665], ["Si", 0.3333, 0.5, 0.1665], ["Si", 0.5, 0.8333, 0.1665], ["Si", 0.5, 0.3333, 0.1665], ["Si", 0.6667, 0.6667, 0.1665], ["Si", 0.8333, 0.0, 0.1665], ["Si", 0.6667, 0.1667, 0.1665], ["Si", 0.8333, 0.5, 0.1665], ["Si", 0.0, 0.8333, 0.1665], ["Si", 0.0, 0.3333, 0.1665], ["C", 1.0, 0.5, 0.1802], ["C", 0.1667, 0.8333, 0.1802], ["C", 0.0, 0.0, 0.1802], ["C", 0.1667, 0.3333, 0.1802], ["C", 0.3333, 0.6667, 0.1802], ["C", 0.3333, 0.1667, 0.1802], ["C", 0.5, 0.5, 0.1802], ["C", 0.6667, 0.8333, 0.1802], ["C", 0.5, 1.0, 0.1802], ["C", 0.6667, 0.3333, 0.1802], ["C", 0.8333, 0.6667, 0.1802], ["C", 0.8333, 0.1667, 0.1802], ["Si", 1.0, 0.5, 0.2219], ["Si", 0.1667, 0.8333, 0.2219], ["Si", 0.0, 0.0, 0.2219], ["Si", 0.1667, 0.3333, 0.2219], ["Si", 0.3333, 0.6667, 0.2219], ["Si", 0.3333, 0.1667, 0.2219], ["Si", 0.5, 0.5, 0.2219], ["Si", 0.6667, 0.8333, 0.2219], ["Si", 0.5, 1.0, 0.2219], ["Si", 0.6667, 0.3333, 0.2219], ["Si", 0.8333, 0.6667, 0.2219], ["Si", 0.8333, 0.1667, 0.2219], ["C", 0.1667, 0.6667, 0.2358], ["C", 0.3333, 0.0, 0.2358], ["C", 0.1667, 0.1667, 0.2358], ["C", 0.3333, 0.5, 0.2358], ["C", 0.5, 0.8333, 0.2358], ["C", 0.5, 0.3333, 0.2358], ["C", 0.6667, 0.6667, 0.2358], ["C", 0.8333, 0.0, 0.2358], ["C", 0.6667, 0.1667, 0.2358], ["C", 0.8333, 0.5, 0.2358], ["C", 0.0, 0.8333, 0.2358], ["C", 0.0, 0.3333, 0.2358], ["H", 0.1667, 0.6667, 0.2594], ["H", 0.3333, 0.0, 0.2594], ["H", 0.1667, 0.1667, 0.2594], ["H", 0.3333, 0.5, 0.2594], ["H", 0.5, 0.8333, 0.2594], ["H", 0.5, 0.3333, 0.2594], ["H", 0.6667, 0.6667, 0.2594], ["H", 0.8333, 0.0, 0.2594], ["H", 0.6667, 0.1667, 0.2594], ["H", 0.8333, 0.5, 0.2594], ["H", 0.0, 0.8333, 0.2594], ["H", 0.0, 0.3333, 0.2594], ["Ga", 0.59, 0.895, 0.8953], ["O", 0.0578, 0.4085, 0.8113], ["O", 0.8269, 0.5899, 0.8608], ["O", 0.4028, 0.8649, 0.9105], ["Al", 0.0483, 0.5883, 0.7485], ["O", 0.1637, 0.7361, 0.7252], ["Al", 0.6353, 0.0781, 0.8312], ["O", 0.491, 0.8634, 0.7463], ["O", 0.5786, 0.9234, 0.8547], ["O", 0.1811, 0.7804, 0.8818], ["Al", 0.0396, 0.0678, 0.8499], ["Ga", 0.1874, 0.1691, 0.6697], ["Ga", 0.084, 0.843, 0.7108], ["O", 0.8547, 0.3559, 0.6839], ["Ga", 0.6983, 0.3961, 0.8709], ["O", 0.8082, 0.6271, 0.9633], ["O", 0.4722, 0.4778, 0.6413], ["O", 0.9472, 0.793, 0.9187], ["Ga", 0.8096, 0.7322, 0.8359], ["Al", 0.4684, 0.3901, 0.773], ["O", 0.9877, 0.4902, 0.9652], ["O", 0.2352, 0.1866, 0.8504], ["O", 0.1791, 0.3542, 0.6409], ["O", 0.3701, 0.0455, 0.7407], ["O", 0.1848, 0.8373, 0.9611], ["Al", 0.3467, 0.0099, 0.6629], ["Ga", 0.8375, 0.2295, 0.8879], ["O", 0.6874, 0.0867, 0.9108], ["Al", 0.2645, 0.6677, 0.8893], ["O", 0.2248, 0.0274, 0.9109], ["Al", 0.8094, 0.6578, 0.7687], ["O", 0.0169, 0.9891, 0.9629], ["Al", 0.0085, 0.3384, 0.6657], ["O", 0.7845, 0.9623, 0.7497], ["O", 0.9828, 0.6726, 0.7739], ["Al", 0.7396, 0.4719, 0.9375], ["O", 0.9979, 0.8917, 0.7383], ["O", 0.6626, 0.8655, 0.6419], ["O", 0.1981, 0.9935, 0.8004], ["O", 0.5915, 0.8227, 0.8009], ["O", 0.319, 0.1815, 0.9628], ["Al", 0.5036, 0.736, 0.8374], ["O", 0.1992, 0.6092, 0.9247], ["O", 0.3713, 0.8737, 0.6881], ["O", 0.7722, 0.3806, 0.9076], ["O", 0.2788, 0.8363, 0.7758], ["O", 0.0184, 0.1717, 0.6811], ["Al", 0.5059, 0.8607, 0.6633], ["O", 0.497, 0.0144, 0.8039], ["Al", 0.8392, 0.0206, 0.6657], ["Al", 0.3098, 0.7815, 0.9447], ["Al", 0.507, 0.3391, 0.6625], ["N", 0.9896, 0.6969, 0.6812], ["O", 0.6983, 0.8179, 0.9629], ["Al", 0.5569, 0.5232, 0.7163], ["O", 0.3134, 0.3683, 0.7955], ["O", 0.0267, 0.5014, 0.64], ["Al", 0.3365, 0.5196, 0.6619], ["N", 0.9704, 0.1923, 0.8625], ["Al", 0.1205, 0.8038, 0.7979], ["O", 0.7295, 0.2473, 0.8535], ["O", 0.1547, 0.511, 0.8676], ["Al", 0.9633, 0.2271, 0.8216], ["O", 0.173, 0.4894, 0.6856], ["Al", 0.8371, 0.5102, 0.6932], ["Al", 0.3611, 0.2304, 0.8796], ["Ga", 0.6937, 0.1995, 0.6656], ["O", 0.0025, 0.3228, 0.9135], ["O", 0.6193, 0.6639, 0.8452], ["Al", 0.085, 0.4418, 0.9424], ["N", 0.3308, 0.1646, 0.6426], ["Ga", 0.2421, 0.4902, 0.7886], ["O", 0.3583, 0.6866, 0.9674], ["Al", 0.9069, 0.7933, 0.6618], ["Al", 0.6693, 0.1438, 0.9469], ["Al", 0.3168, 0.3301, 0.9459], ["Ga", 0.1319, 0.3358, 0.8841], ["Al", 0.1005, 0.9286, 0.9385], ["O", 0.6848, 0.7971, 0.9037], ["N", 0.1691, 0.5133, 0.7529], ["O", 0.7015, 0.1886, 0.7497], ["O", 0.419, 0.222, 0.7904], ["Ga", 0.6977, 0.3522, 0.7514], ["O", 0.1979, 0.8501, 0.6401], ["O", 0.5245, 0.3997, 0.873], ["O", 0.5119, 0.1723, 0.6838], ["O", 0.7214, 0.6709, 0.7349], ["Ga", 0.6636, 0.0231, 0.7323], ["O", 0.0846, 0.6942, 0.8278], ["Al", 0.8316, 0.8582, 0.7264], ["O", 0.222, 0.0211, 0.6919], ["O", 0.8353, 0.8707, 0.6874], ["Ga", 0.2914, 0.5225, 0.7238], ["O", 0.6723, 0.4776, 0.779], ["O", 0.2822, 0.3196, 0.906], ["O", 0.7888, 0.0919, 0.8098], ["O", 0.0488, 0.127, 0.811], ["O", 0.448, 0.5909, 0.6951], ["O", 0.5073, 0.0015, 0.9635], ["O", 0.3588, 0.3031, 0.692], ["O", 0.6627, 0.5638, 0.9183], ["Ga", 0.9926, 0.7588, 0.8792], ["Ga", 0.1595, 0.6725, 0.6635], ["Al", 0.7627, 0.7466, 0.9345], ["O", 0.8054, 0.66, 0.6375], ["Al", 0.4013, 0.1793, 0.7138], ["N", 0.9648, 0.8806, 0.8546], ["O", 0.4977, 0.003, 0.6401], ["O", 0.4354, 0.1163, 0.8737], ["O", 0.8237, 0.1695, 0.9648], ["O", 0.1716, 0.3537, 0.963], ["Al", 0.3429, 0.8697, 0.7312], ["Al", 0.3695, 0.0418, 0.7824], ["Al", 0.77, 0.932, 0.7896], ["O", 0.6464, 0.3233, 0.6395], ["O", 0.4318, 0.4962, 0.7463], ["O", 0.8658, 0.4975, 0.7322], ["O", 0.5257, 0.3345, 0.7357], ["O", 0.6723, 0.0082, 0.6892], ["N", 0.3473, 0.6855, 0.6441], ["N", 0.8391, 0.1756, 0.643], ["Al", 0.2435, 0.1818, 0.809], ["O", 0.9745, 0.9687, 0.6408], ["O", 0.6663, 0.3136, 0.9621], ["Ga", 0.5768, 0.6009, 0.885], ["O", 0.654, 0.4786, 0.6879], ["Al", 0.1453, 0.5748, 0.8318], ["N", 0.3312, 0.6586, 0.8146], ["Al", 0.3195, 0.9597, 0.8915], ["Al", 0.4343, 0.8257, 0.7886], ["O", 0.8203, 0.7903, 0.7948], ["O", 0.4685, 0.4727, 0.9634], ["O", 0.4308, 0.6704, 0.8781]]}, "definitions": "The barrier for holes is the channel's valence edge less the insulator's, and that for electrons is the insulator's conduction edge less the channel's. By our own rule, the glass's valence edge passes over one filled level for every 20 anions, which in oxides usually puts it 0.2 to 0.7 eV under the highest, and with nitrogen can put it further. Its conduction edge passes over up to as many empty levels that are spread over fewer than ten atoms.", "run_times": ["r²SCAN and HSE06 on the channel's crystal (8 atoms): 8 s on 16 vCPUs (Intel Xeon).", "melt, quench and vibrations of the glass with PET-MAD, 6 runs (124 atoms): 2,344 to 2,467 s each on 4 vCPUs (AMD EPYC).", "r²SCAN relaxation of the glass in the DFT code, 6 runs (124 atoms): 138 to 359 s each on 16 vCPUs (AMD EPYC).", "levels of the glass in the DFT code, once with HSE06 and twice with dielectric-dependent PBE0, 6 runs (124 atoms): 211 to 644 s each on 16 vCPUs (AMD EPYC, Intel Xeon).", "melt and quench of the insulator on the channel with PET-MAD, 10 runs (301 atoms): 764 to 3,378 s each on 16 vCPUs (AMD EPYC, Intel Xeon).", "r²SCAN relaxation of the stack in the DFT code, 10 runs (397 atoms): 157 to 573 s each on 16 vCPUs (AMD EPYC, Intel Xeon)."]}